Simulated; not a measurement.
{"formula": "TiFeRuSn", "space_group": "F-43m", "property": "band gap and magnetic moments under pressure", "method": {"name": "r²SCAN, from cells of slightly less and more volume with the shape and atoms relaxed, at 0 K", "program": "dft", "known_error": "In our tests of r²SCAN on nine mostly stiff crystals without moments, the gap's dE/d ln V was on average 1.0 eV from the measured one and its dE/dP 7 meV per GPa, though a soft crystal's error per GPa can be many times that, and those tests say nothing of a magnet's slopes."}, "notes": ["The slopes leave out spin–orbit coupling, which can change them.", "The remaining notes are on the crystal's structure and ground state.", "r²SCAN puts the magnetic metals Cr, Fe and Co too low in energy beside many of their compounds, so one that has been made can seem unstable, most of all where that element is among its competing phases.", "r²SCAN can choose the wrong magnetic order, or give one to a crystal that really has none."], "caution": "The crystal's structure or ground state is in some doubt; see the notes after the results.", "values": {"gap_slope_with_pressure_meV_per_GPa": 23.3, "gap_slope_with_log_volume_eV": -4.12, "least_direct_gap_slope_with_log_volume_eV": -1.76, "log_moment_slope_with_log_volume": 8.34, "hydrostatic_bulk_modulus_GPa": 177}, "structure": {"cell": {"a": 6.158}, "sites": [["Ti", "4a", 0, 0, 0], ["Fe", "4c", 0.25, 0.25, 0.25], ["Ru", "4d", 0.75, 0.75, 0.75], ["Sn", "4b", 0.5, 0.5, 0.5]], "relaxed_in": "r²SCAN", "starting_structure": "a calculated one from the Open Quantum Materials Database"}, "ground_state": {"method": "r²SCAN", "program": "dft", "energy_above_hull_meV_per_atom": 83, "band_gap_eV": 0.13, "band_gap_with_spin_orbit_eV": 0.12, "magnetic_order": "antiferromagnetic"}, "notes_on_the_results": {"notes": ["With 1% less and more volume (steps of 0.01 in ln V), and the shape and atoms relaxed, in the same magnetic order, the pressure changes by +1.82 and −1.72 GPa, which is a bulk modulus of 177 GPa.", "The r²SCAN gap changes by +42 meV when squeezed and by −41 meV when stretched, so dE/d ln V is −4.12 eV and dE/dP is 23.3 meV per GPa.", "The least direct gap changes by +18 meV when squeezed and by −17 meV when stretched, so its dE/d ln V is −1.76 eV and its dE/dP is 9.9 meV per GPa.", "The integral of the spin density's size, which is 0.36 μB per atom, changes by −8.39% when squeezed and by +8.28% when stretched, so d ln m/d ln V is 8.34.", "The remaining notes are on the crystal's structure and ground state.", "Calculated moments can open a gap as narrow as this crystal's in one that is really a metal, as r²SCAN's do in TaSe₂, though a real gap may also be wider."]}, "run_times": {"this_property": ["r²SCAN relaxation in a fixed cell, 5 runs (8 atoms, 392 k-points, spin-polarised): from 9 s (1 step) to 28 s (3 steps) on 16 vCPUs, summing to 82 s.", "r²SCAN single point with band energies, 3 runs (8 atoms, 392 k-points, spin-polarised): from 9 s (bands at 100 k-points) to 26 s (bands at 99 k-points) on 16 vCPUs, summing to 53 s.", "Together these used 36 vCPU-minutes."]}}